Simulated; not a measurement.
{"property": "binding of a point defect to a dislocation", "host": "AlP", "host_structure": "zinc-blende", "dislocation": "30° Shockley partial", "burgers_vector": "1/6⟨112⟩, 2.24 Å long", "line": "⟨110⟩", "glide_plane": "{111}", "core": "P core", "form": "glide set, with its core atoms paired along the line", "defect": "interstitial Zn", "series": ["Interstitials at the 30° Shockley partial (P core) in AlP, by defect", "Interstitial Zn at the dislocations of AlP, by dislocation"], "definition": "The defect's energy in the perfect crystal less that at its best place found at the core, each over the same cell without it, so that a positive value means attraction. The defect is defined by the atoms added and removed, and may take any shape. The main value has the Fermi level at the middle of each method's own gap, and on each side the charge that HSE06 makes stable there, among those found. The cores' own bands keep their filling.", "cell": "A periodic cell of 576 atoms, 15.5 Å long along the line, has two straight dislocations of opposite sign, joined by a ribbon of intrinsic stacking fault. Each lies 19 Å from the nearest other, and the cell was strained to cancel its mean stress, except along the line. The two cores are chemically unlike, and can carry opposite charges, which shifts each one's electrostatic potential. One dislocation takes the defect.", "method": "Plane-wave PAW DFT in our DFT code, at 0 K, with no vibrations or spin–orbit coupling. Every run has a cutoff of 330 eV (the middle of its fade, and below the program's default for many elements) and Gaussian smearing of 0.01 eV. r²SCAN relaxed the structures, at its own lattice. The values in HSE06 and a dielectric-dependent r²SCAN hybrid (13.6% exact exchange, which is 1/ε∞ in r²SCAN) are single points on those. Each supercell's energy follows our DFT code's search for lower electronic states, magnetic ones included. The reference is a perfect supercell of 576 atoms with the same length along the line. Forces are under 0.02 eV/Å, at the k-point (¼, ¼, ¼). Charged cells have Kumagai and Oba's correction, with r²SCAN's static permittivity (a mean of 9.5), and the two cells are aligned by the potential at the atoms farthest from the cores. A charge counts only where our own test finds its carriers bound to the defect, and not spread through the cell or along a core. A carrier that only a hybrid's own relaxation would trap is missed.", "search": "At the core the learned potential PET-MAD made 96 relaxations, from unlike hollows and other places and from random leaps. At each charge of the main search another learned potential relaxed 76 starts. In 136 more in all, the interstitial had changed places with a near atom. DFT relaxed 13 structures: the lowest of those, and at other charges its own lowest. The perfect crystal was searched likewise, with 13 in DFT.", "known_errors": "This kind of calculation missed its small check against measurements. In Si, r²SCAN binds neutral O 44% and neutral B 90% more strongly than measured, and neutral Au 53% more weakly, though measurements average over sites. A weaker check of sites, mostly against images of nitride alloys, passed with 9 of 10: in eight cases in GaN, AlN and diamond (four from one experiment) r²SCAN puts the solute on the observed side of the core, as its size alone would, and in GaN it picks the dislocation that gathers more Al, but not the one that gathers more Mg. Binding energies in other hosts, and the charge levels, are unchecked. In 15 repeats, a cell with 1.8 times the atoms changed r²SCAN's binding by 0.025 eV (3%) on average, and by up to 0.08 eV (20%) for a charged dopant in GaAs. In 5, a longer line changed it by 0.016 eV (1%) on average. In 29 random cases, two searches from different seeds, one twice as wide and neither with exchanges of atoms, gave main values within 0.05 eV in 25. For a vacancy and an interstitial in SiC they differed by 0.6 and 0.7 eV (19 and 66%). In 6 cases the energy at some charge differed by over 0.1 eV, so the other charges and the levels are less sure. On 67 bindings in 14 semiconductors, r²SCAN in VASP differed by 0.024 eV (2%) on average, and at most by 0.18 eV (43%), for Cu in InP. That leaves out five in which VASP ended in another spin state, and those in which it gave no value. In 58 tests of r²SCAN, PBEsol and RPBE on small cells, these settings gave forces within 0.5% of those at 600 eV with the default cores.", "doubts": ["Some of these results are doubtful; see the notes after them."], "charge": {"at_the_core": 0, "in_the_perfect_crystal": 2}, "binding_energy_eV": {"r²SCAN": 2.15, "HSE06": 1.89, "dielectric-dependent r²SCAN hybrid": 2.1}, "by_charge": {"+2": {"r²SCAN at the core": "4 P + 5 Al at 2.39–2.93 Å, 0.0 μB, and metastable, as freeing carriers to a band gains 0.34 eV", "r²SCAN in the perfect crystal": "4 P + 6 Al at 2.39–2.87 Å, 0.0 μB"}, "+1": {"r²SCAN at the core": "4 P + 5 Al at 2.38–2.93 Å, 1.0 μB, and metastable, as freeing carriers to a band gains 1.56 eV", "r²SCAN in the perfect crystal": "4 P + 6 Al at 2.42–2.84 Å, 1.0 μB"}, "0": {"r²SCAN at the core": "2 P at 2.24 Å, 0.0 μB", "r²SCAN in the perfect crystal": "4 Al + 6 P at 2.50–2.79 Å, 0.0 μB", "binding_eV": {"r²SCAN": 3.11, "HSE06": 3.17}}, "−1": {"r²SCAN at the core": "2 P at 2.23 Å, 1.0 μB, but not stable while the clean core is neutral, so the core itself may hold these carriers", "r²SCAN in the perfect crystal": "3 P + 1 Al at 2.27–2.54 Å, 1.0 μB, and metastable, as freeing carriers to a band gains 0.58 eV"}, "−2": {"r²SCAN at the core": "2 P at 2.22–2.23 Å, 0.0 μB, but not stable while the clean core is neutral, so the core itself may hold these carriers", "r²SCAN in the perfect crystal": "3 P + 4 Al at 2.31–2.77 Å, 0.0 μB, and metastable, as freeing carriers to a band gains 0.87 eV"}}, "charge_levels": {"about": "Transitions between the charges that count, in eV above the perfect crystal's valence edge, so with no shallow, hydrogen-like ones. HSE06 has only the charges that r²SCAN makes stable in or near its gap, at the core or in the crystal. The core's are given only within the window in which the clean core stays neutral, as judged by the clean array's bands and by opening a bond to trap two carriers.", "r²SCAN": {"crystal's_gap": 1.92, "in_the_perfect_crystal": {"+2/0": 1.44}, "window": [1.04, 1.38], "at_the_core": "none found", "binding_eV_with_the_Fermi_level_at_the_window's_ends": [2.31, 2.99]}, "HSE06": {"crystal's_gap": 2.28, "in_the_perfect_crystal": {"+2/0": 1.78}, "window": [1.08, 1.72], "at_the_core": "none found", "binding_eV_with_the_Fermi_level_at_the_window's_ends": [1.76, 3.04]}}, "by_place": {"about": "r²SCAN's binding at each unlike place that it relaxed, with the charge +2 there and in the perfect crystal. It leaves out 2 where the defect didn't hold that charge or the other dislocation changed, which may be lower.", "columns": ["x from the core's middle (Å)", "y", "the clean site's volume (% over the crystal's)", "nearest atoms", "binding (eV)"], "rows": [[-1.9, 5.0, 2.2, "4 P + 5 Al at 2.39–2.93 Å"], [-0.6, 1.7, 4.0, "4 P + 2 Al at 2.40–2.74 Å"]]}, "structures_in_r²SCAN": {"about": "Of the main states. Atoms are given in Å from the guest, with z along the line, and at the core y normal to {111}. The crystal's nearest neighbours are 2.37 Å apart. An interstitial's clean site is the six nearest atoms of the clean cell. A Löwdin charge depends on its basis, and suits only a comparison of the two places.", "clean_core": {"period_ang": 7.75, "in_7.75_ang_of_line": {"rings_of_3_4_5_or_7_atoms": {"5": 3}, "atoms_without_their_four_usual_neighbours": {"P bonded to 3 Al and 1 P": 2}}, "shortest_and_longest_bonds_ang": {"Al–P": [2.32, 2.46], "P–P": [2.28, 2.28]}, "least_and_greatest_bond_angle_deg": [90, 125]}, "at_the_core": {"ang_from_the_core's_middle": 0.8, "side": "the extra half-plane's (compressed)", "clean_site's_Voronoi_volume_percent_over_the_crystal's": 1.9, "electron's_potential_energy_at_the_clean_site_over_the_far_atoms'_eV": -0.52, "nearest_atoms": "2 P at 2.24 Å", "host_atoms_that_moved_over_0.3_bonds": 2, "Lowdin_charge_e": 1.26, "moment_added_to_the_cell_muB": 0.0, "atoms": ["Zn 0.00 0.00 0.00", "P -0.28 0.15 -2.22", "P -0.17 0.16 2.23", "Al 1.92 1.15 1.77", "Al -0.26 -2.20 -1.96", "P 2.93 0.32 -0.26", "P 0.85 -2.87 0.05", "Al -2.32 1.14 -1.57", "Al -0.23 -2.19 2.10", "Al 1.86 1.12 -2.29", "P -3.37 0.32 0.41", "Al -2.28 1.15 2.40", "Al 3.07 -2.07 -0.13", "P 1.57 3.44 1.23", "Al -3.52 -2.06 0.29", "P -1.93 3.46 -1.11", "P -2.47 -2.90 -1.69"]}, "in_the_perfect_crystal": {"nearest_atoms": "4 P + 6 Al at 2.39–2.87 Å", "host_atoms_that_moved_over_0.3_bonds": 0, "Lowdin_charge_e": 1.43, "moment_added_to_the_cell_muB": 0.0, "charge_correction_eV": 0.31, "atoms": ["Zn 0.00 0.00 0.00", "P 2.25 0.80 0.00", "P 0.00 -2.39 0.00", "P -1.13 0.80 1.95", "P -1.13 0.80 -1.95", "Al -1.17 -1.65 -2.02", "Al 2.34 -1.65 0.00", "Al -1.17 -1.65 2.02", "Al 1.17 1.65 -2.02", "Al 1.17 1.66 2.02", "Al -2.34 1.66 0.00"]}}, "notes_on_the_results": {"doubts": ["In r²SCAN the clean cell would itself take up charge at that Fermi level, so the neutral line isn't the true reference there."]}, "run_times": ["r²SCAN relaxation of the host alone in the dipole's cell, with a search for lower electronic states, in our DFT code (576 atoms): 26 s on one H100.", "a search of a defect's sites and shapes, with the learned potential PET-MAD, 2 runs (576 atoms): 464 to 492 s each on 16 vCPUs (AMD EPYC).", "r²SCAN relaxation of the defect in the dipole's cell, with a search for lower electronic states, in our DFT code, 13 runs (577 atoms): 27 to 121 s each on one H100.", "relaxations with a learned potential, and not DFT, 15 runs (577 atoms): 4 to 23 s each on one shared H100.", "r²SCAN relaxation of the host after the guest has left, in the dipole's cell, with a search for lower electronic states, in our DFT code, 3 runs (576 atoms): 42 to 117 s each on one H100.", "HSE06 single point of the defect in the dipole's cell, with a search for lower electronic states, in our DFT code, 3 runs (577 atoms): 47 to 49 s each on one H100.", "HSE06 single point of the host alone in the dipole's cell, with a search for lower electronic states, in our DFT code (576 atoms): 45 s on one H100.", "r²SCAN relaxation of carriers that the clean core traps, in the dipole's cell, with a search for lower electronic states, in our DFT code, 2 runs (576 atoms): 28 to 35 s each on one H100.", "HSE06 single point of carriers that the clean core traps, in the dipole's cell, with a search for lower electronic states, in our DFT code (576 atoms): 48 s on one H100.", "dielectric-dependent r²SCAN hybrid single point of the defect in the dipole's cell, with a search for lower electronic states, in our DFT code (577 atoms): 68 s on one H100.", "dielectric-dependent r²SCAN hybrid single point of the host alone in the dipole's cell, with a search for lower electronic states, in our DFT code (576 atoms): 65 s on one H100.", "r²SCAN relaxation of the host alone in the perfect supercell, with a search for lower electronic states, in our DFT code (576 atoms): 24 s on one H100.", "r²SCAN relaxation of the defect in the perfect supercell, with a search for lower electronic states, in our DFT code, 13 runs (577 atoms): 26 to 60 s each on one H100.", "HSE06 single point of the defect in the perfect supercell, with a search for lower electronic states, in our DFT code, 2 runs (577 atoms): 48 to 50 s each on one H100.", "HSE06 single point of the host alone in the perfect supercell, with a search for lower electronic states, in our DFT code (576 atoms): 44 s on one H100.", "dielectric-dependent r²SCAN hybrid single point of the defect in the perfect supercell, with a search for lower electronic states, in our DFT code (577 atoms): 68 s on one H100.", "dielectric-dependent r²SCAN hybrid single point of the host alone in the perfect supercell, with a search for lower electronic states, in our DFT code (576 atoms): 68 s on one H100."]}